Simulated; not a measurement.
{"formula": "ZrSnSe4", "space_group": "Cmc2_1", "property": "Mössbauer parameters", "of": {"nucleus": "119Sn"}, "method": {"name": "r²SCAN+rVV10", "program": "dft", "known_error": "In our tests its isomer shifts missed 27 measured ones by 0.12 mm/s on average, and its splittings were typically a quarter off, and too large for tin(II)."}, "notes": ["The parameters are for atoms at rest. Velocities are for the γ ray of 23.87 keV. The splitting has the sign of eQVzz, for the excited level's tabulated quadrupole moment Q of −132 mb (Stone, IAEA, INDC(NDS)-0833, 2021).", "The isomer shift is against CaSnO₃ or SnO₂, from the density at the nucleus by a straight line that is fitted to the measured shifts of 27 sites. How well it ranks similar crystals hasn't been tested.", "Spin–orbit coupling is left out, which can move the gradients at and beside Sn. In our tests it moved some heavy elements' by next to nothing, and Bi's in Bi₂Se₃ by over half."], "caution": "The crystal's structure or ground state is in some doubt; see the notes after the results.", "values": {"sites": {"Sn": {"isomer_shift_mm_per_s": 2.46, "quadrupole_splitting_mm_per_s": 1.85, "Vzz_1e21_V_per_m2": -22.1, "asymmetry": 0.26, "Vzz_axis": "at 54° to its shortest bond (to Se)"}}}, "structure": {"cell": {"a": 3.811, "b": 15.375, "c": 10.879}, "sites": [["Zr", "4a", 0, 0.1478, 0], ["Sn", "4a", 0, 0.2817, 0.2004], ["Se", "4a", 0, 0.1058, 0.7437], ["Se", "4a", 0, 0.2304, 0.4333], ["Se", "4a", 0, 0.4049, 0.6703], ["Se", "4a", 0, 0.4818, 0.4831]], "relaxed_in": "r²SCAN+rVV10", "starting_structure": "a calculated one from the Alexandria database"}, "ground_state": {"method": "r²SCAN+rVV10", "program": "dft", "energy_above_hull_meV_per_atom": 49, "magnetic_order": "none"}, "notes_on_the_results": {"notes": ["By Löwdin's projections, Sn's valence shell holds 1.54 s and 2.07 p electrons, of which the p orbital along the axis of Vzz holds 0.86 electrons, and the two across it 0.60 each on average. These counts move charge from anions to cations, so they compare only between sites with like neighbours, and to about 0.03 electron. In our tests such counts followed large changes of a gradient, but not always those of about 10%. In a few test crystals an s electron was worth about +3.6 mm/s of shift, and a p electron −0.4.", "The remaining notes are on the crystal's structure and ground state.", "At its size, the gap in r²SCAN+rVV10 is typically 20 to 40% too narrow, by our tests, and can be under half the real one."]}, "run_times": {"this_property": ["r²SCAN+rVV10 single point with electric field gradients (12 atoms, 120 k-points): 47 s on 4 vCPUs (Intel Xeon).", "r²SCAN+rVV10 single point (12 atoms, 120 k-points): 73 s on 4 vCPUs (Intel Xeon).", "Together these used 8.0 vCPU-minutes."]}}